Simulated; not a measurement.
{"formula": "CrB2", "space_group": "P6/mmm", "property": "the elastic constants, and the bulk, shear and Young's moduli", "method": {"name": "small strains, starting from the crystal as relaxed in r²SCAN+rVV10", "program": "our DFT code", "run_in": "r²SCAN+rVV10", "as_run": ["Our DFT code strained the relaxed crystal, in r²SCAN+rVV10."], "in_general": "The cell is strained slightly along each independent direction, its atoms are relaxed, and the elastic constants are read from the stresses, in the ground state's own method and magnetic order. The moduli are Hill's means for a dense polycrystal at 0 K. They say how a perfect crystal gives at first, and nothing of when it yields or breaks. Our DFT code, VASP or ABINIT gives the forces and stresses, and our own scripts fit the constants to them. Outside our DFT code they also relax the atoms, and they correct VASP's stress for its cutoff."}, "notes": ["Our DFT code strained the relaxed crystal, in r²SCAN+rVV10."], "structure": {"cell": {"a": 2.961, "c": 3.072}, "sites": [["Cr", "1a", 0, 0, 0], ["B", "2d", "1/3", "2/3", 0.5]], "relaxed_in": "r²SCAN+rVV10", "starting_structure": "a measured one from the Crystallography Open Database"}, "values": {"bulk_modulus_in_GPa": 232, "shear_modulus_in_GPa": 202, "Young's_modulus_in_GPa": 469}, "notes_on_the_results": {"notes": ["Elastic constants in GPa (atoms relaxed under strains of about 2%, x along a and y in the plane of a and b, averaged over magnetic domains): C₁₁ = 625, C₁₂ = 92.3, C₁₃ = 72.2, C₃₃ = 409, C₄₄ = 152.", "A polycrystal, by Hill's mean: bulk modulus 232 GPa, shear modulus 202 GPa, Young's modulus 469 GPa, Poisson's ratio 0.16."]}, "run_times": {"this_calculation": ["Our DFT code, r²SCAN+rVV10 relaxation in a fixed cell for the elastic constants, 7 runs (6 atoms, 6,578 k-points, spin-polarised): from 93 s to 3.3 min (both of those: 3 steps) on 16 vCPUs (AMD EPYC), summing to 18 min."]}}